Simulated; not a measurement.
{"formula": "Mg3GeTe4", "space_group": "I-42m", "property": "refractive index and optical absorption", "method": {"name": "r²SCAN+rVV10 by independent particles, moved to HSE06's gap, without excitons, local fields, phonons or spin–orbit coupling", "program": "dft", "known_error": "In our tests on 54 crystals with direct gaps over 1.2 eV, it missed the refractive index measured below the gap by 3% on average, while Abbe numbers were about a quarter too high, and absorption near the edge was often only half the measured."}, "notes": ["If p, d or f levels of Te form a band edge, spin–orbit coupling mixes them, which can brighten a weak or forbidden transition, though not one that parity forbids.", "The onsets share the error of HSE06's gap. In our tests on 150 semiconductors to which it gave 1 to 4 eV, HSE06 missed the measured gap by 0.3 eV on average, and was up to about 1 eV too narrow in ionic ones.", "Coordinates of k are in the reciprocal axes of the conventional cell.", "The remaining notes are on the crystal's structure and ground state.", "The gap in r²SCAN+rVV10 is typically 20 to 30% too narrow, by our tests."], "structure": {"cell": {"a": 6.502, "c": 13.019}, "sites": [["Mg", "2a", 0, 0, 0], ["Mg", "4d", 0, 0.5, 0.25], ["Ge", "2b", 0, 0, 0.5], ["Te", "8i", 0.2424, 0.2424, 0.1282]], "relaxed_in": "r²SCAN+rVV10", "starting_structure": "a calculated one from the Alexandria database"}, "values": {"refractive_index_at_long_wavelengths": 2.59, "electronic_permittivity": 6.73, "refractive_index_at_589_nm": 3.15, "refractive_index_at_589_nm_by_polarisation": {"across c": 3.22, "along c": 3.0}, "birefringence_at_long_wavelengths": 0.044, "birefringence_at_589_nm": 0.221, "abbe_number": null, "onset_of_direct_absorption_at_1_per_μm_eV": 2.22, "onset_above_band_gap_eV": 0.68, "onset_of_direct_absorption_at_10_per_μm_eV": 2.32, "direct_absorption_at_589_nm_per_μm": 0, "efficiency_of_an_ideal_solar_cell_0.5_μm_thick_by_direct_absorption_percent": 11.4}, "ground_state": {"method": "r²SCAN+rVV10", "program": "dft", "energy_above_hull_meV_per_atom": 115, "magnetic_order": "none"}, "notes_on_the_results": {"notes": ["Every transition is moved up by 0.36 eV, which makes the least direct gap 2.21 eV, as in HSE06. The band gap in HSE06 is 1.54 eV, and without phonons nothing is absorbed between the two.", "The transition across r²SCAN+rVV10's least direct gap, at a point near k = (0, 0, 0.33), is weak: its Kane energy 2|p|²/m is 0.26 eV, as a mean over polarisations (0.00 across c and 0.78 along c). The first transition at that point whose mean Kane energy is 1 eV or more lies 1.09 eV higher.", "The polarisations' onsets lie close together: their spread, from where one reaches 1 per μm to where all do, is 0.01 eV.", "Up to 9 eV, the mean ε₂, smoothed by 0.1 eV, has peaks of 6.7 at 2.5 eV and 12 at 4.6 eV.", "The mean index rises by 0.0788 from 656 to 486 nm, for an Abbe number of 27.4, which doesn't count, since the crystal absorbs at or near those wavelengths.", "Sunlight (AM1.5G) offers 27.8 mA/cm² above the band gap of 1.54 eV, of which a film 500 nm thick on a mirror, with no reflection at its front, absorbs 10.2 by direct transitions. With only the radiative loss of a perfect absorber with that gap, a film's efficiency would be 11.4%. With so indirect a gap a real film also absorbs with a phonon's help, as silicon does, and could be far more efficient."]}, "run_times": {"this_property": ["HSE06 single point with band energies (8 atoms, 75 k-points, bands at 7 k-points): 22 s on 16 vCPUs (AMD EPYC).", "r²SCAN+rVV10 single point with independent-particle optics (8 atoms, 75 k-points, 102 bands, k·p interpolation between the k-points): 51 s on 4 vCPUs (AMD EPYC).", "r²SCAN+rVV10 single point with independent-particle optics (8 atoms, 75 k-points, 1 k-point for the optics, 17 empty bands): 31 s on 4 vCPUs (AMD EPYC).", "Together these used 11 vCPU-minutes."]}}